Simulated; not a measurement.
{"formula": "Hg6TiP4Cl7", "space_group": "Pa-3", "property": "magnetic ground state among collinear orders", "method": {"name": "r²SCAN", "program": "dft", "known_error": "On insulators without a U in our tests, it told rightly whether a magnet has a net moment or is an antiferromagnet in 124 of 135, missed measured ordered moments by 0.4 μB on average, and gave an order to 9 of 22 that really have none. Its competing phases and elements may have used any of our builds. Put on one zero, their energies agreed within 0.13 meV per atom in nine of ten, but about one magnetic run in fifty ended in another state."}, "notes": ["The moments are spins alone, and a site's is that within a sphere whose radius is about 0.4 of its atom's shortest bond.", "The values with spin–orbit coupling rest on a further run, with no atom moved and the spins started along c. All the others leave it out."], "caution": "Some of these results are doubtful; see the notes after them.", "values": {"magnetic_order": "antiferromagnetic", "kind_of_order_is_decided_in_this_method": true, "net_moment_μB_per_formula_unit": 0.0, "site_moments_μB": {"Ti": [0.79, -0.79]}, "with_spin_orbit": {"sizes_of_spin_moments_μB": {"Ti": 0.79}}, "without_it_on_the_same_k_points": {"sizes_of_spin_moments_μB": {"Ti": 0.79}}, "list_of_orders": [{"order": "spins opposed in 1/3 of the Ti–Ti pairs at 8.39 Å", "energy_meV_per_magnetic_atom": -0.9}, {"order": "spins opposed in half of the Ti–Ti pairs at 8.39 Å", "energy_meV_per_magnetic_atom": -0.7}, {"order": "the ground state's order (spins opposed in 2/3 of the Ti–Ti pairs at 8.39 Å)", "energy_meV_per_magnetic_atom": -0.6}, {"order": "parallel spins", "energy_meV_per_magnetic_atom": 0}]}, "structure": {"cell": {"a": 11.863}, "sites": [["Hg", "24d", 0.0394, 0.1946, 0.6992], ["Ti", "4a", 0, 0, 0], ["P", "8c", 0.2304, 0.2304, 0.2304], ["P", "8c", 0.3383, 0.3383, 0.3383], ["Cl", "4b", 0.5, 0.5, 0.5], ["Cl", "24d", 0.0395, 0.544, 0.3047]], "relaxed_in": "r²SCAN", "starting_structure": "a calculated one from the Materials Project"}, "ground_state": {"method": "r²SCAN", "program": "dft", "energy_above_hull_meV_per_atom": 0}, "notes_on_the_results": {"notes": ["By their coarse meshes of k-points, the list's energies can be several meV off.", "Spins are opposed in 2/3 of the Ti–Ti pairs at 8.39 Å and in none at 11.86 Å. The spins form alternating (100) layers, 5.9 Å apart. With its spins parallel, the net moment is 1.00 μB per formula unit, which counts the spin outside the spheres too. The spins lie 8.4 Å or more apart and hardly couple, so they would be paramagnetic at all but the lowest temperatures.", "No state is clearly lower than this one, of those found from five collinear starts. The list's distances and energies, per Ti, are from rougher runs with fewer k-points, on the structure relaxed from parallel spins. With the two compared states relaxed and with the full k-points, this state lies 1.9 meV per Ti below parallel spins. The list leaves out the state without moments, which lies at +492.", "In its magnetic order, a distortion shifts atoms by up to 0.01 Å, which is averaged out in the structure that is given.", "Without a U, the gap in r²SCAN of a compound with moments on an open d shell can be several times too narrow."]}}